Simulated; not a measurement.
{"formula": "SnSiSe4", "space_group": "P-42c", "property": "band gap", "method": {"name": "HSE06, without phonons or spin–orbit coupling, but for the values that name the coupling", "program": "dft", "known_error": "In our tests on 150 semiconductors to which it gave 1 to 4 eV, HSE06 missed the measured gap by 0.3 eV on average, and was up to about 1 eV too narrow in ionic ones."}, "notes": ["HSE06's band edges were sought on its k-mesh, at points where the ground state's bands lie at or near their edges, and where its own levels pointed to a narrower gap. So a place that symmetry doesn't fix is usually taken from those bands, and is only rough.", "The change that spin–orbit coupling makes to the gap is from HSE06 made self-consistent with it.", "Coordinates of k are in the reciprocal axes of the conventional cell."], "structure": {"cell": {"a": 5.861, "c": 9.689}, "sites": [["Sn", "2e", 0, 0, 0], ["Si", "2b", 0.5, 0, 0.25], ["Se", "8n", 0.2544, 0.2829, 0.6296]], "relaxed_in": "r²SCAN+rVV10", "starting_structure": "a calculated one from the Alexandria database"}, "values": {"band_gap_eV": 1.23, "gap_type": "indirect", "valence_top_at": "near k = (0.5, 0.37, 0)", "conduction_bottom_at": "Γ", "least_direct_gap_eV": 1.3, "least_direct_gap_at": "Γ", "band_gap_with_spin_orbit_eV": 1.21, "least_direct_gap_with_spin_orbit_eV": 1.25}, "ground_state": {"method": "r²SCAN+rVV10", "program": "dft", "energy_above_hull_meV_per_atom": 33, "band_gap_eV": 0.71, "band_gap_with_spin_orbit_eV": 0.69, "magnetic_order": "none"}, "run_times": {"this_property": ["HSE06 single point with band energies, 2 runs (12 atoms): 18 s (18 k-points, bands at 1 k-point) and 55 s (75 k-points, bands at 5 k-points) on 16 vCPUs (AMD EPYC).", "HSE06+SOC single point with band energies (12 atoms, 18 k-points, bands at 1 k-point): 95 s on 32 vCPUs (AMD EPYC).", "Together these used 70 vCPU-minutes."]}}